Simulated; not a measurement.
{"formula": "VSb", "space_group": "Pmma", "property": "electric field gradients and quadrupole couplings", "method": {"name": "r²SCAN+rVV10", "program": "dft", "known_error": "In our tests on 74 crystals, none a known magnet or with a U, 83 quadrupole couplings lay typically 10% from the measured ones, but small ones can be far off, and in four salts with nearly degenerate d orbitals Fe's Mössbauer splittings were mostly 1.6 to 3 times too large."}, "notes": ["The gradients are for atoms at rest. Vzz is the tensor's principal value of largest size. A coupling is the size of eQVzz/h, for the isotope's tabulated quadrupole moment Q (Stone, IAEA, INDC(NDS)-0833, 2021). A site's number counts its element's sites in the structure's order.", "Spin–orbit coupling is left out, which can move the gradients at and beside Sb. In our tests it moved some heavy elements' by next to nothing, and Bi's in Bi₂Se₃ by over half.", "The gradients are those of the magnetic state, whose order, uneven filling of the orbitals or slight distortion can give a site a gradient or an asymmetry that the structure's symmetry forbids. Where it makes a site's atoms differ, the largest is given. An NQR line leaves out the hyperfine field of that order, which would split it."], "caution": "Some of these results are doubtful; see the notes after them.", "structure": {"cell": {"a": 5.198, "b": 4.278, "c": 7.237}, "sites": [["V", "2a", 0, 0, 0], ["V", "2f", 0.25, 0.5, 0.1311], ["Sb", "2e", 0.25, 0, 0.3588], ["Sb", "2f", 0.25, 0.5, 0.7687]], "relaxed_in": "r²SCAN+rVV10", "starting_structure": "a calculated one from the Open Quantum Materials Database"}, "values": {"sites": {"V1": {"Vzz_1e21_V_per_m2": 7.11, "asymmetry": 0.11, "isotope": "51V", "quadrupole_coupling_size_MHz": 8.94, "highest_NQR_line_MHz": 1.91}, "V2": {"Vzz_1e21_V_per_m2": -5.3, "asymmetry": 0.02, "isotope": "51V", "quadrupole_coupling_size_MHz": 6.67, "highest_NQR_line_MHz": 1.43}, "Sb1": {"Vzz_1e21_V_per_m2": 31.6, "asymmetry": 0.22, "Vzz_axis": "along a", "isotope": "121Sb", "quadrupole_coupling_size_MHz": 415, "highest_NQR_line_MHz": 123}, "Sb2": {"Vzz_1e21_V_per_m2": 18.9, "asymmetry": 0.35, "Vzz_axis": "along b", "isotope": "121Sb", "quadrupole_coupling_size_MHz": 248, "highest_NQR_line_MHz": 72.8}}}, "ground_state": {"method": "r²SCAN+rVV10", "program": "dft", "energy_above_hull_meV_per_atom": 192, "magnetic_order": "ferrimagnetic", "kind_of_order_is_decided_in_this_method": false}, "notes_on_the_results": {"notes": ["By Löwdin's projections, Sb1's p orbital along the axis of Vzz holds 0.95 electrons, and the two across it 1.22 each on average; Sb2's p orbital along the axis of Vzz holds 1.11 electrons, and the two across it 1.20 each on average. These counts move charge from anions to cations, so they compare only between sites with like neighbours, and to about 0.03 electron. In our tests such counts followed large changes of a gradient, but not always those of about 10%.", "At V1 and V2, a coarser mesh of k-points may change the gradient by up to a quarter, or by 0.04 × 10²¹ V/m² where it is small.", "The remaining notes are on the crystal's structure and ground state.", "The crystal lies 192 meV per atom above another structure of this formula, one from the Materials Project in space group Cmcm.", "DFT often gives a metal weak moments that the real one lacks, so this one's may not be real."]}, "run_times": {"this_property": ["r²SCAN+rVV10 single point with electric field gradients, 2 runs (8 atoms, spin-polarised): 76 s (1,176 k-points) and 3.2 min (2,464 k-points) on 16 vCPUs (Intel Xeon).", "r²SCAN+rVV10 single point (8 atoms, 576 k-points, spin-polarised): 64 s on 16 vCPUs (Intel Xeon).", "Together these used 89 vCPU-minutes."]}}